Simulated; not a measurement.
{"film": "amorphous In–Zn oxide (In:Zn = 1:2)", "defect": "two H in an oxygen vacancy", "method": "Plane-wave PAW DFT in VASP 6.6.1, with the potentials In_d, Ga_d_GW, Zn, O and H, at 450 eV, in a periodic amorphous cell of about 72 metal atoms, made self-consistent at the one k-point (¼, ¼, ¼). Each run begins with a rough one in PBEsol, which in a charged cell gives a BRMIX warning, as it starts from neutral atoms. Every run is a single point at a structure that r²SCAN relaxed in our DFT code, in a cell that a learned potential had quenched. A defect's structure is a minimum from a search about one site. It needn't be the lowest there, nor its charge the stable one. The cell has one defect for about 100 O, and a uniform background cancels any charge. Its O are matched to the perfect film's by the least movement, which also names any vacant site, and a distance from the defect is from the nearest of that site and its H. r²SCAN and LAK are meta-GGAs, and HSE06 is a screened hybrid. A quadrupole coupling, as NMR sees it, is C_Q = eQV_zz/h, where V_zz is the largest principal value in size of the electric field gradient at the nucleus, with the atoms at rest and no spin. η is that tensor's asymmetry, from 0 to 1, and near 1 the sign of C_Q means little. Q is 2.85783 for ²H, −25.58 for ¹⁷O, 772 for ¹¹⁵In, 107 for ⁷¹Ga and 122 for ⁶⁷Zn, in mb (Pyykkö, Mol. Phys. 116, 1328, 2018), the last good to 8%. The cores are frozen, so their polarisation is left out. The atoms described are any H, any hydroxyl's O, the nearest metal to any H on metal and, where electrons are trapped, the nearby metal or pair of metals whose spheres gain most s electrons in r²SCAN. Beside an H, those must also match the metals that hold the electrons in our DFT code. If that leaves no O or no metal, the most changed one is added, which is that within 4 Å whose 1s level the defect moves most, up or down. In, Ga and Zn count as bonded to O within 2.65, 2.35 and 2.5 Å, and to H within 2.45, 2.2 and 2.25, and H to O within 1.3.", "film's_making": "The film is modelled by 7 cubic, periodic and stoichiometric cells of 156 atoms, with no surface and no hydrogen of their own. A learned potential cooled each from a melt, at 10 K/ps from 1,900 to 700 K, at no pressure. 1 more of this film's cells was dropped for beginning to crystallise. r²SCAN relaxed the cells to zero pressure, though a cube keeps a shear stress of about 1 GPa, and aged them: it put a vacancy (neutral, and +2) or a proton at each O, or a hydride beside each metal atom, relaxed, undid that and relaxed again, and kept any form that was over 0.04 eV lower with no O–O or metal–metal bond. A wider search can still find lower ones. A sputtered or ALD film isn't made so, and its structure may differ.", "known_errors": "Against PySCF's r²SCAN with all electrons in 11 small molecules, the gradients at In, Ga and Zn were on average 10 to 12% too small with the usual potentials, and 2 to 4% with semicore ones, which free the next s and p shells. With either they were about 4% too small at O, and 3% too large at H. In four cells of amorphous InGaZnO₄, semicore potentials raised In's by 10%, Ga's by 9% and Zn's by 4%. No value here is corrected for that. In five defects' cells with the usual potentials, a cutoff of 600 eV or four k-points moved an element's in r²SCAN by under 1% on average. No larger cell was tried, and no second code has repeated a film.", "lab_check": "Against seven measured couplings of Zn, Ga and O in crystalline oxides and hydroxides, r²SCAN's median miss was 20%, which misses our bar of 15%, LAK's 20% and HSE06's 18%. r²SCAN's were 20 to 26% too small at three Ga, 43% at the one Zn, and up to 17% too large at three O. With semicore potentials, which we tried afterwards, its median miss was 18%. We found none at In or H, or in a film.", "series": "Quadrupole couplings: pairs of H in oxygen vacancies in amorphous In–Zn oxide (In:Zn = 1:2)", "cell": {"name": "cell 7, site 140", "atoms_with_no_defect": "In24 Zn48 O84", "side_Å": 12.44, "film's_density_g/cm³": 6.17}, "charge": "0", "hydrogen_is": "two H on metals", "metals_about_the_vacant_site_in_the_perfect_film": "InZn3", "atoms_within_4_Å_of_the_defect_or_described_below,_by_their_numbers_in_this_cell,_xyz_in_Å": "the vacant site: 0.76 0.50 -1.97; H 155: 0.00 0.00 0.00; H 156: 0.66 0.72 -2.31; Zn 58: 1.91 1.09 -3.48; In 6: 0.35 -0.91 1.51; Zn 44: -0.08 2.13 -1.46; In 21: -0.92 -0.65 -2.47; Zn 66: 3.09 0.47 -0.69; O 112: -1.85 1.46 -1.76; O 77: 3.10 1.84 -2.08; O 124: 2.53 -0.47 0.85; O 120: 0.51 -2.20 -1.91; O 73: -1.32 -2.16 1.00; O 97: -1.15 0.40 -4.37; O 96: 2.34 -0.79 -4.02; O 132: 0.95 2.70 0.06; Zn 28: 2.42 -1.82 -2.34; O 101: -0.75 0.15 2.96; O 134: 1.34 2.35 -4.81; Zn 60: -2.53 1.85 0.12; O 104: 0.55 3.85 -2.26; Zn 33: -0.29 -3.26 -0.35; O 75: -3.16 0.22 0.90; Zn 49: -3.01 -1.59 0.17; Zn 43: -2.36 2.00 -3.64; O 126: -2.72 -1.50 -1.74; In 2: 2.42 3.67 -1.26; O 99: 4.19 -0.63 -1.96; Zn 71: -0.04 1.32 -5.80; O 129: -1.75 2.80 1.63; Zn 59: 2.22 2.51 1.62; Zn 39: 0.37 3.93 -4.20; O 117: 1.16 -3.41 1.12; Zn 24: 2.79 -2.47 0.66; Zn 55: -0.58 2.04 3.29; Zn 56: -2.76 -0.02 2.82; O 152: 1.17 -1.89 3.33", "about_this_form": ["The perfect film here is a lower form of the cell, to which the search for this defect led."], "nuclei": [{"nucleus": "²H of atom 155", "is": "an H on metal", "neighbours_(and_how_many_O_each_metal_has)": "In at 1.80 Å (4 O); nearest O at 2.71 and 2.73 Å", "C_Q_MHz": {"r²SCAN": 0.051, "LAK": 0.053, "HSE06": 0.052}, "η": {"r²SCAN": 0.04, "LAK": 0.04, "HSE06": 0.04}}, {"nucleus": "²H of atom 156", "is": "an H on metal", "neighbours_(and_how_many_O_each_metal_has)": "Zn at 1.75 Å (3 O), Zn at 1.80 Å (3 O), In at 2.10 Å (5 O); nearest O at 2.67 and 2.69 Å", "C_Q_MHz": {"r²SCAN": -0.036, "LAK": -0.038, "HSE06": -0.038}, "η": {"r²SCAN": 0.72, "LAK": 0.71, "HSE06": 0.72}}, {"nucleus": "¹⁷O of atom 77", "is": "the most changed O within 4 Å", "neighbours_(and_how_many_O_each_metal_has)": "Zn at 1.95 Å (4 O), Zn at 1.99 Å (3 O), In at 2.11 Å (5 O), In at 2.34 Å (6 O)", "from_the_defect_Å": 2.7, "in_the_perfect_film": "Zn at 2.00 Å (4 O), Zn at 2.06 Å (4 O), In at 2.08 Å (5 O), In at 2.24 Å (6 O)", "moved_from_there_Å": 0.07, "in_the_perfect_film_in_r²SCAN": {"C_Q_MHz": -2.06, "η": 0.37}, "C_Q_MHz": {"r²SCAN": 1.64, "LAK": 1.6, "HSE06": 1.64}, "η": {"r²SCAN": 0.07, "LAK": 0.09, "HSE06": 0.25}}, {"nucleus": "¹¹⁵In of atom 6", "is": "the nearest metal to an H on metal", "neighbours": "O at 2.11, 2.15, 2.21 and 2.32 Å; H at 1.80 Å; nearest metal Zn at 3.01 Å", "from_the_defect_Å": 1.8, "in_the_perfect_film": "O at 2.08, 2.09, 2.11, 2.12 and 2.37 Å; nearest metal Zn at 2.91 Å", "moved_from_there_Å": 0.4, "in_the_perfect_film_in_r²SCAN": {"C_Q_MHz": 150, "η": 0.86}, "C_Q_MHz": {"r²SCAN": -274, "LAK": -272, "HSE06": -288}, "η": {"r²SCAN": 0.41, "LAK": 0.4, "HSE06": 0.41}}, {"nucleus": "⁶⁷Zn of atom 58", "is": "the nearest metal to an H on metal", "neighbours": "O at 1.92, 1.99 and 2.00 Å; H at 1.75 Å; nearest metal Zn at 3.02 Å", "from_the_defect_Å": 1.75, "in_the_perfect_film": "O at 1.92, 2.00, 2.02 and 2.03 Å; nearest metal Zn at 2.80 Å", "moved_from_there_Å": 0.05, "in_the_perfect_film_in_r²SCAN": {"C_Q_MHz": 17.1, "η": 0.85}, "C_Q_MHz": {"r²SCAN": 18.6, "LAK": 18.8, "HSE06": 18.9}, "η": {"r²SCAN": 0.57, "LAK": 0.58, "HSE06": 0.6}}], "other_atoms_within_4_Å": {"columns": "the atom (and its neighbours), its distance from the defect in Å, C_Q in MHz in the perfect film in r²SCAN, the same here in r²SCAN, LAK and HSE06, and η here in r²SCAN", "rows": ["Zn 44 (3 O and 1 H, was 4 O) 1.80 22.7 -28.3 -28.5 -29.6 0.42", "In 21 (5 O and 1 H, was 6 O) 2.10 -209 147 146 156 0.54", "Zn 66 (4 O) 2.66 28.4 -32.9 -33.2 -34.6 0.98", "O 112 (InZn3) 2.67 -3.36 -2.42 -2.30 -2.46 0.37", "O 124 (In2Zn2) 2.71 -2.96 -3.03 -2.94 -3.09 0.52", "O 120 (InZn3) 2.71 1.75 2.52 2.41 2.62 0.21", "O 73 (InZn3) 2.72 -3.93 -3.16 -3.04 -3.35 0.59", "O 97 (In2Zn2) 2.77 2.43 2.78 2.63 2.88 0.98", "O 96 (InZn3) 2.83 -1.58 -1.73 -1.62 -1.85 0.85", "O 132 (In2Zn2) 2.86 1.87 2.07 1.95 2.09 0.29", "Zn 28 (4 O) 2.88 38.7 45.2 46.3 45.5 0.44", "O 101 (InZn3) 3.06 -1.99 1.48 1.42 1.55 0.58", "O 134 (Zn4) 3.06 -2.72 -2.70 -2.58 -2.81 0.73", "Zn 60 (4 O) 3.13 -8.9 13.9 14.2 14.2 0.58", "O 104 (In2Zn2) 3.13 2.95 3.07 2.93 3.22 0.19", "Zn 33 (4 O, was 5 O) 3.29 17.1 19.8 20.2 20.1 0.41", "O 75 (InZn3) 3.30 -0.93 0.97 0.92 1.06 0.86", "Zn 49 (4 O) 3.41 19.8 19.8 20.3 20.0 0.09", "Zn 43 (4 O) 3.54 38.8 33.9 34.9 34.2 0.43", "O 126 (In2Zn2) 3.56 -2.53 -2.30 -2.23 -2.41 0.41", "In 2 (5 O) 3.59 133 194 193 207 0.22", "O 99 (In2Zn3, was In2Zn2) 3.61 -3.03 -2.12 -1.98 -2.25 0.52", "Zn 71 (4 O) 3.61 -9.1 -8.7 -8.9 -9.1 0.55", "O 129 (InZn3) 3.68 -2.62 2.76 -2.62 2.93 0.97", "Zn 59 (4 O) 3.72 34.5 35.0 35.6 35.4 0.12", "Zn 39 (4 O) 3.74 18.0 17.1 17.5 17.4 0.12", "O 117 (Zn4, was InZn4) 3.77 -2.31 2.96 2.93 2.97 0.61", "Zn 24 (4 O) 3.78 22.4 21.7 22.1 22.2 0.49", "Zn 55 (4 O) 3.91 24.2 26.6 27.2 26.9 0.63", "Zn 56 (5 O) 3.94 10.2 8.0 8.1 8.0 0.90", "O 152 (InZn3) 4.00 -3.88 -4.30 -4.15 -4.49 0.33"]}, "run_times": ["r²SCAN ground state, with core levels and field gradients, in VASP, 2 runs (156 to 157 atoms): 415 to 635 s each on 16 vCPUs (AMD EPYC).", "LAK ground state, with core levels and field gradients, in VASP (157 atoms): 803 s on 16 vCPUs (AMD EPYC).", "HSE06 ground state, with core levels and field gradients, in VASP (157 atoms): 2,808 s on 16 vCPUs (AMD EPYC)."]}